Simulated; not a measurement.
{"formula": "VRu", "space_group": "Pm-3m", "property": "orbital make-up of the electronic states", "method": {"name": "r²SCAN, with Löwdin's projections of the states", "program": "our DFT code", "known_error": "In our tests on 61 crystals, our DFT code and VASP agreed within 0.05 eV on a centre and 1 point on a share nine times in ten, but another choice of orbitals often changes a share by 10 to 60% of itself, and typically moves a centre by 0.1 eV, or by 0.3 for an early metal's d and 0.7 for a metal's p."}, "notes": ["Our DFT code projects the states on free atoms' orbitals, made orthogonal by Löwdin's method, and our own script averages over energy, so counts and shares are approximate.", "A shell's centre is the mean energy of the middle 80% of its filled states, over all its element's atoms, and its marks are the means around their 10% and 90% points. Its count includes its share of the bonds, so a formally empty shell has one too.", "Energies are from the Fermi level, and states are counted down to −12 eV, or −17 for V 3d. A shell may have gaps between its marks, so its centre is a mean and needn't be a level. Weight in a distant band can pull a mark far out, and the centre too.", "Densities of states are of both spins, and are converged to about 5%, except beside narrow peaks and in dips. Those at the Fermi level are averaged over about 0.1 eV, so beside a steep edge they take in its tail.", "The rest of the states lies in shells that aren't named, such as most elements' outer s, or in no orbital, as between the atoms. Most metals' empty p shells aren't projected on, so their neighbours' counts and shares take in part of that weight.", "The remaining notes are on the crystal's structure and ground state.", "A real form can lie above another if it is made at high pressure or temperature. DFT can also misrank two forms, as r²SCAN puts rutile above anatase, and hcp Co above bcc.", "r²SCAN can give a metal moments that are too large, or that the real one lacks, and can choose the wrong order."], "values": {"filled_shells": {"V 3d": {"electrons_per_atom": 3.8, "centre_eV": -2.71, "lower_mark_eV": -5.0, "upper_mark_eV": -0.3}, "Ru 4d": {"electrons_per_atom": 7.3, "centre_eV": -3.58, "lower_mark_eV": -5.2, "upper_mark_eV": -1.7}}, "states_at_the_fermi_level_per_eV_per_atom": 0.97, "mean_states_per_eV_per_atom_in_ranges_from_the_fermi_level": {"−1.5 to 0 eV": 0.55, "−0.3 to 0 eV": 0.92, "0 to 0.3 eV": 1.11, "0 to 1.5 eV": 1.83}, "shares_at_the_fermi_level_percent": {"V 3d": 66, "Ru 4d": 30, "the rest": 4}, "states_at_the_fermi_level_per_eV_per_atom_of_its_element": {"V 3d": 1.29, "Ru 4d": 0.58}}, "structure": {"cell": {"a": 2.996}, "sites": [["V", "1a", 0, 0, 0], ["Ru", "1b", 0.5, 0.5, 0.5]], "relaxed_in": "r²SCAN", "starting_structure": "a measured one from the Crystallography Open Database"}, "ground_state": {"method": "r²SCAN", "program": "our DFT code", "energy_above_hull_meV_per_atom": 17, "magnetic_order": "ferromagnetic"}, "notes_on_the_results": {"notes": ["Within 1.5 eV of the Fermi level the density of states, per eV and atom and averaged over about 0.1 eV, is highest (2.71) at +0.85 eV. Within 1.5 eV of the Fermi level it is lowest (0.29) at −0.95 eV.", "The remaining notes are on the crystal's structure and ground state.", "The crystal's relaxation began in space group P4/mmm with 2 atoms in the primitive cell, and ended within 0.03 Å of the higher symmetry of space group Pm-3m.", "Another structure of this formula, one from OQMD in space group Pmma, lies 6 meV per atom below the crystal."]}, "run_times": {"this_property": ["Our DFT code, r²SCAN single point with density of states (2 atoms, 12×12×12 k-mesh, 22×22×22 k-mesh for the density of states, spin-polarised): 39 s on 4 vCPUs (Intel Xeon)."]}}